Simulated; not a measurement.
{"formula": "Cs2Sc2TiSe6", "space_group": "C2/m", "property": "relaxed structure and formation energy", "method": {"name": "r²SCAN+rVV10", "program": "dft"}, "notes": ["A learned potential took the relaxation's first steps, and DFT finished it. No distortion of lower symmetry was looked for, except any that an order of spins or orbitals brings, so the crystal may be unstable against one.", "The hull is built from a list of measured and predicted phases of these elements, in the same method. Most of those were relaxed by a learned potential and then loosely by DFT, which in a few left the potential's cell as it was.", "In our tests the cohesive energies of 22 transition metals missed by 0.4 eV per atom on average, and a compound carries its elements' errors in proportion.", "A label such as Se1 counts that element's sites, in the structure's order.", "The formation energy is relative to bcc Cs, hcp Sc (ferromagnetic in r²SCAN+rVV10, unlike the real metal; the moments lower that metal by about 40 meV per Sc atom), ω-Ti (lower in r²SCAN+rVV10 than its usual form) and trigonal Se.", "Our list of phases has no other structure of this formula, so none was compared."], "caution": "Some of these results are doubtful; see the notes after them.", "structure": {"cell": {"a": 6.664, "b": 11.524, "c": 8.741, "beta": 105.43}, "sites": [["Cs", "4g", 0, 0.1691, 0], ["Sc", "4h", 0, 0.3324, 0.5], ["Ti", "2c", 0, 0, 0.5], ["Se", "4i", 0.2613, 0, 0.3255], ["Se", "8j", 0.2228, 0.1585, 0.676]], "relaxed_in": "r²SCAN+rVV10", "before_relaxation": {"source": "a calculated one from the Alexandria database", "space_group": "C2/m", "cell": {"a": 6.731, "b": 11.63, "c": 8.841, "beta": 105.36}, "sites": [["Cs", "4g", 0, 0.1691, 0], ["Sc", "4h", 0, 0.3323, 0.5], ["Ti", "2c", 0, 0, 0.5], ["Se", "4i", 0.2611, 0, 0.3266], ["Se", "8j", 0.222, 0.1586, 0.6749]]}}, "values": {"formation_energy_eV_per_atom": -1.72, "energy_above_hull_meV_per_atom": 24, "cohesive_energy_eV_per_atom": 4.55, "band_gap_eV": 0.85, "gap_is_direct": false, "least_direct_gap_eV": 1.04, "density_g_per_cm3": 4.5, "volume_Å3_per_atom": 29.41, "magnetic_order": "none", "dimensions_of_bonding": 3, "is_polar": false, "nearest_neighbours_Å": {"Ti–Se": 2.59, "Sc–Se": 2.7, "Cs–Se": 3.51}, "neighbours": {"Cs": "6 Se (2 at 3.51, 2 at 3.53 and 2 at 3.55 Å)", "Sc": "6 Se (4 at 2.70 and 2 at 2.72 Å) [ScSe₆ octahedron, angles 85 to 93°]", "Ti": "6 Se (4 at 2.59 and 2 at 2.60 Å) [TiSe₆ octahedron]", "Se1": "1 Ti at 2.60 Å, 2 Sc at 2.70 Å and 2 Cs at 3.51 Å", "Se2": "1 Ti at 2.59 Å, 2 Sc at 2.70 and 2.72 Å and 2 Cs at 3.53 and 3.55 Å"}, "shortest_distances_of_other_pairs_Å": {"Cs–Cs": 3.82, "Sc–Ti": 3.83, "Sc–Sc": 3.84}, "lowest_mixture_of_other_formulas": [{"formula": "CsSc3Se5", "space_group": "Pnma", "share_of_atoms": 0.545, "formation_energy_eV_per_atom": -1.97, "structure_is_by_analogy": true}, {"formula": "Cs2TiSe3", "space_group": "Cmcm", "share_of_atoms": 0.364, "formation_energy_eV_per_atom": -1.516, "structure_is_by_analogy": true}, {"formula": "TiSe2", "space_group": "P-3m1", "share_of_atoms": 0.091, "formation_energy_eV_per_atom": -1.304, "structure_is_from": "the Materials Project"}], "energy_above_that_mixture_meV_per_atom": 24}, "notes_on_the_results": {"notes": ["Through its 6 Se, Sc shares edges with 3 Sc and 3 Ti. Through its 6 Se, Ti shares edges with 6 Sc. That count leaves out Cs.", "No moments survive from a start with parallel spins.", "The band gap is indirect, from Γ to the zone-boundary point k = (0, 1, 0). The least direct gap lies at Γ. Here k is in the reciprocal axes of the conventional cell.", "At its size, the gap in r²SCAN+rVV10 is typically 20 to 40% too narrow, by our tests, and can be under half the real one."], "on_the_method": {"known_error": "On compounds with a large volume per atom in our tests, it missed measured formation enthalpies by 0.06 eV per atom and volumes by 1.7% on average. Its competing phases and elements may have used any of our builds. Put on one zero, their energies agreed within 0.13 meV per atom in nine of ten, but about one magnetic run in fifty ended in another state."}}, "run_times": {"relaxation_and_ground_state": ["The learned potential PET-MAD, first guess at the structure, which DFT may not use (11 atoms): 15 s on 4 vCPUs (AMD EPYC).", "r²SCAN+rVV10 single point (11 atoms, 30 k-points, spin-polarised): 24 s on 4 vCPUs (Intel Xeon).", "r²SCAN+rVV10 single point, 2 runs (11 atoms): 6 s (144 k-points) and 17 s (135 k-points) on 16 vCPUs.", "r²SCAN+rVV10 relaxation (11 atoms, 63 k-points, 5 steps): 11 s on 16 vCPUs (Intel Xeon).", "r²SCAN+rVV10 single point with band energies (11 atoms, 81 k-points, bands at 136 k-points): 16 s on 16 vCPUs (Intel Xeon).", "r²SCAN+rVV10 single point with band energies (11 atoms, 81 k-points, bands at 10 k-points): 25 s on 4 vCPUs (Intel Xeon).", "Together these used 18 vCPU-minutes."]}}